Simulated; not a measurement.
{"material": "amorphous SiO₂/largely crystalline HfO₂ with an oxide layer of 50% Mo and 50% Tm", "family": "dipole layers between amorphous silica and largely crystalline hafnia", "design": {"dopant": "Mo", "codopant": "Tm", "share": 50}, "added_cations_1e14_per_cm2": {"Mo": 3.63, "Tm": 3.63}, "method": "Learned potentials made this structure. NEP89 quenched the two films, and PET-MAD relaxed them, and then, with every mass set to 25 u, melted the middle of the stack at 5000 K, held it at 3200 K for 4.5 ps, cooled it to 1400 K in 9 ps and then to 100 K, and relaxed it. r²SCAN in our DFT code at 500 eV (PAW, Γ point, dipole correction) then relaxed it for up to 12 steps, towards 0.12 eV/Å. Atoms tagged 0 stayed where the potentials put them, and those tagged 2 moved as one body. The undoped stacks' and crystalline oxides' values were calculated beforehand in our DFT code, with the same PAW files. A threshold shift is the vacuum step of a blank, which is the same stack with a layer of HfO₂, less this stack's. The learned potential is poor for open 4f shells, so it melted Lu in place of Tm, and only the DFT relaxation tells the two apart. There Tm is trivalent, with its 4f electrons held in the core, so their levels are left out of the gap.", "check_against_measurements": "This method missed its check: for six elements, differences between mean shifts were 0.32 V off, where 0.25 was allowed and predicting no change gives 0.44. That supports a large change's direction, and not its size. The other quantities are unchecked. No measured shift was compared for Mo. No measured shift was compared for Tm.", "limits": "There is no silicon channel, gate metal or fixed charge, and the layer was put at the interface by hand. The potentials have no explicit long-range electrostatics. PET-MAD's energies favour large dipoles more than r²SCAN's do, so it probably exaggerates differences between layers. The slab's free faces can set its gap. The melt's height is fixed by an assumed volume for each oxide, which the added thickness mostly repeats.", "note": "This is one small glass. Its step scatters from glass to glass by 0.6 to 1.2 V, depending on the layer, so only the mean of many is a prediction. A state's shares are as our DFT code divides it among the atoms, and another division would give other shares.", "caution": "Some of these results are doubtful; see the notes after them.", "zero_of_the_shifts": "The blank only adds HfO₂ to HfO₂, which should shift nothing, yet its vacuum step lies 0.26 ± 0.05 V from that of the stack with no layer, for an unknown cause. So the zero of these shifts is unsure by about that much, and those from the blank were mostly more negative than the measured ones. This layer's mean shift is negative from the blank and positive from the stack with no layer, so the calculation doesn't show which way it moves a threshold.", "threshold_shift_of_all_cells_V": {"mean": -0.023, "standard_error": 0.073, "cells": 126, "mean_from_the_stack_with_no_layer": 0.239}, "r2SCAN": {"vacuum_step_hafnia_less_silica_eV": -1.226, "slab_gap_eV": 2.232, "highest_filled_state_shares": {"O": 0.95, "Si": 0.0, "Hf": 0.05, "Mo": 0.0, "Tm": 0.0}, "lowest_empty_state_shares": {"O": 0.37, "Si": 0.0, "Hf": 0.03, "Mo": 0.59, "Tm": 0.01}, "threshold_shift_V": 0.171, "largest_force_left_eV_per_angstrom": 0.453, "dopants": {"Mo": {"effective_coordination_number": 3.93, "oxygen_bond_angstrom": 1.777, "share_of_its_oxygens_on_Si": 0.12, "share_of_its_oxygens_on_Hf": 0.41}, "Tm": {"effective_coordination_number": 5.89, "oxygen_bond_angstrom": 2.281, "share_of_its_oxygens_on_Si": 0.3, "share_of_its_oxygens_on_Hf": 0.48}}, "Si_O_Si_bridges": 44, "oxygens_on_one_Si": 8, "O_O_bonds": 0}, "structure_from_the_learned_potentials": {"cell_angstrom": [10.5, 10.5, 30.0], "elements": "O Si O O O Si Si Si Si O O Si O O Si O O Si O O O Si O O O O O Si Si Si O O O O O Si O Si O Si O O O Si Si O O O Si Si O O Si O Si O O O O O O Si O O Si O O O O O O Si Hf O O Hf O Hf O Hf O O Hf O Hf O O O O O Hf Hf Hf O O Hf O O O Hf O Hf O Hf O O O O Hf Hf Hf Hf O Hf O O O Hf O O O O O Hf O Hf O O O O Hf O O O O Hf O O O O O Hf O O O Mo Mo O O O O O Mo O O Tm O O O Tm Tm Tm O O O O Mo O O O", "tags": "00010110100001111010110111100011010001011100000110011110100001100101011122221121112222111111222122112222111122111222211221212211111221112122221111111111111111111111111111", "positions_angstrom": [[9.705, 2.914, 5.279], [5.353, 4.503, 6.69], [2.316, 9.972, 5.804], [5.945, 3.861, 10.599], [0.91, 6.389, 7.62], [4.053, 4.246, 13.618], [5.224, 0.877, 11.112], [0.956, 6.766, 6.02], [1.473, 7.735, 11.452], [6.154, 0.969, 7.885], [7.594, 1.298, 5.717], [10.492, 2.656, 8.429], [0.578, 3.699, 7.334], [8.353, 8.371, 10.214], [6.583, 3.328, 11.971], [1.6, 7.499, 9.854], [2.152, 10.337, 10.276], [9.18, 1.547, 6.056], [5.66, 10.19, 10.055], [6.654, 5.392, 6.31], [0.312, 4.283, 11.755], [2.586, 10.294, 11.841], [1.204, 1.643, 8.807], [10.375, 5.271, 15.836], [5.817, 10.186, 16.792], [6.356, 1.708, 11.917], [5.622, 6.541, 20.84], [7.882, 5.614, 7.316], [3.874, 9.891, 6.34], [2.011, 6.292, 8.805], [1.745, 0.54, 12.971], [6.515, 6.324, 9.979], [5.508, 2.968, 6.173], [1.744, 6.33, 12.183], [10.183, 0.298, 5.706], [0.75, 9.684, 6.269], [4.953, 0.424, 5.638], [8.012, 6.932, 9.649], [9.308, 1.839, 7.654], [1.815, 4.865, 11.509], [8.162, 3.793, 11.882], [2.998, 4.096, 12.351], [0.666, 5.363, 5.197], [6.073, 1.426, 6.32], [3.725, 6.947, 6.503], [9.153, 5.271, 6.471], [5.13, 4.514, 8.311], [2.101, 5.008, 9.857], [9.409, 4.326, 10.919], [10.303, 4.247, 6.013], [4.221, 5.457, 6.045], [9.768, 3.324, 9.699], [0.939, 0.099, 9.242], [10.059, 10.393, 10.054], [6.28, 4.815, 9.392], [3.804, 10.355, 7.904], [0.388, 9.78, 15.271], [2.442, 7.147, 5.567], [4.506, 8.368, 6.266], [0.769, 9.697, 7.902], [0.193, 8.203, 5.803], [9.357, 9.332, 11.054], [8.606, 10.037, 12.244], [7.91, 7.113, 7.966], [4.909, 0.551, 8.854], [2.588, 8.686, 12.136], [7.689, 4.542, 8.537], [4.442, 1.721, 9.89], [3.37, 6.848, 8.099], [4.115, 0.274, 12.078], [9.085, 5.846, 10.343], [10.325, 9.166, 16.681], [0.87, 6.555, 24.364], [0.862, 2.553, 22.796], [0.87, 5.078, 22.98], [4.368, 1.301, 24.377], [10.458, 1.807, 19.263], [1.853, 7.21, 18.314], [2.62, 5.404, 24.796], [4.542, 5.063, 20.105], [5.037, 4.725, 18.216], [5.65, 7.143, 16.075], [6.118, 3.964, 23.27], [6.12, 0.153, 24.803], [0.866, 1.298, 24.376], [7.866, 10.332, 22.982], [3.47, 8.67, 15.078], [2.952, 3.978, 20.986], [2.603, 9.06, 21.238], [5.589, 3.886, 13.15], [7.847, 3.196, 20.546], [4.394, 8.325, 20.552], [7.869, 6.554, 24.367], [4.365, 7.802, 22.789], [0.868, 10.333, 22.975], [3.888, 2.915, 16.955], [2.617, 2.595, 24.751], [7.863, 2.554, 22.791], [0.036, 10.206, 17.941], [4.284, 1.776, 20.726], [6.121, 7.844, 24.744], [7.868, 1.303, 24.375], [4.369, 10.329, 22.988], [2.618, 3.963, 23.275], [8.132, 2.854, 18.451], [4.633, 0.861, 14.468], [4.55, 1.937, 18.765], [5.185, 8.536, 18.654], [6.118, 9.216, 23.272], [9.617, 9.219, 23.261], [6.922, 4.269, 17.484], [4.24, 10.371, 18.149], [4.484, 10.41, 20.178], [4.369, 6.549, 24.372], [2.612, 7.847, 24.742], [9.611, 2.599, 24.753], [7.864, 7.804, 22.782], [0.782, 6.514, 21.045], [3.193, 1.0, 16.701], [9.619, 5.409, 24.794], [4.368, 5.078, 22.981], [9.692, 3.636, 21.109], [9.619, 7.85, 24.732], [1.336, 3.323, 19.794], [4.365, 2.55, 22.791], [2.617, 9.215, 23.267], [6.274, 9.005, 21.248], [7.955, 6.297, 17.225], [7.0, 1.362, 20.572], [9.607, 1.744, 16.392], [7.647, 6.744, 20.722], [9.62, 0.155, 24.792], [6.118, 5.403, 24.795], [9.632, 9.818, 21.126], [7.952, 8.168, 19.442], [7.791, 10.065, 20.475], [2.614, 0.152, 24.795], [5.8, 3.672, 21.089], [7.868, 5.082, 22.979], [0.87, 7.804, 22.778], [6.115, 2.595, 24.746], [9.616, 3.966, 23.276], [3.225, 6.674, 19.92], [9.461, 6.328, 21.349], [6.52, 9.102, 14.297], [4.059, 7.044, 15.405], [8.811, 5.878, 15.622], [0.663, 7.961, 19.759], [2.324, 3.426, 18.15], [5.877, 2.876, 16.628], [3.056, 6.424, 16.715], [0.501, 7.74, 16.977], [9.268, 1.315, 17.977], [7.976, 0.099, 18.436], [1.019, 5.368, 19.418], [7.028, 8.344, 17.52], [7.667, 0.913, 14.732], [8.762, 7.119, 14.34], [7.486, 5.035, 19.613], [2.378, 0.079, 14.882], [1.088, 10.123, 20.08], [8.832, 9.38, 14.151], [2.619, 9.139, 18.425], [4.092, 5.906, 13.978], [8.732, 9.016, 16.381], [3.592, 3.582, 15.01], [6.125, 0.153, 15.021], [7.724, 4.455, 15.494], [0.012, 8.375, 11.76], [2.314, 1.51, 20.436]]}, "structure_after_r2SCAN": {"cell_angstrom": [10.5, 10.5, 30.0], "elements": "O Si O O O Si Si Si Si O O Si O O Si O O Si O O O Si O O O O O Si Si Si O O O O O Si O Si O Si O O O Si Si O O O Si Si O O Si O Si O O O O O O Si O O Si O O O O O O Si Hf O O Hf O Hf O Hf O O Hf O Hf O O O O O Hf Hf Hf O O Hf O O O Hf O Hf O Hf O O O O Hf Hf Hf Hf O Hf O O O Hf O O O O O Hf O Hf O O O O Hf O O O O Hf O O O O O Hf O O O Mo Mo O O O O O Mo O O Tm O O O Tm Tm Tm O O O O Mo O O O", "tags": "00010110100001111010110111100011010001011100000110011110100001100101011122221121112222111111222122112222111122111222211221212211111221112122221111111111111111111111111111", "positions_angstrom": [[9.705, 2.914, 5.279], [5.353, 4.503, 6.69], [2.316, 9.972, 5.804], [5.99, 3.837, 10.562], [0.91, 6.389, 7.62], [4.225, 4.356, 13.566], [5.079, 0.948, 11.14], [0.956, 6.766, 6.02], [1.519, 7.728, 11.429], [6.154, 0.969, 7.885], [7.594, 1.298, 5.717], [10.492, 2.656, 8.429], [0.578, 3.699, 7.334], [8.372, 8.354, 10.267], [6.655, 3.314, 11.92], [1.574, 7.495, 9.839], [2.101, 10.337, 10.269], [9.18, 1.547, 6.056], [5.49, 10.188, 10.153], [6.654, 5.392, 6.31], [0.388, 4.248, 11.738], [2.449, 10.253, 11.836], [1.204, 1.643, 8.807], [11.372, 5.474, 16.236], [6.456, 10.526, 16.643], [6.31, 1.714, 11.852], [6.181, 6.835, 20.719], [7.882, 5.614, 7.316], [3.874, 9.891, 6.34], [2.011, 6.292, 8.805], [1.496, 0.27, 13.011], [6.54, 6.322, 9.99], [5.508, 2.968, 6.173], [1.705, 6.34, 12.209], [10.183, 0.298, 5.706], [0.75, 9.684, 6.269], [4.953, 0.424, 5.638], [8.037, 6.924, 9.657], [9.308, 1.839, 7.654], [1.875, 4.888, 11.514], [8.232, 3.746, 11.839], [3.116, 4.191, 12.337], [0.666, 5.363, 5.197], [6.073, 1.426, 6.32], [3.725, 6.947, 6.503], [9.153, 5.271, 6.471], [5.13, 4.514, 8.311], [2.139, 5.03, 9.866], [9.471, 4.325, 10.917], [10.303, 4.247, 6.013], [4.221, 5.457, 6.045], [9.788, 3.332, 9.688], [0.907, 0.108, 9.221], [10.011, 10.402, 9.989], [6.288, 4.823, 9.381], [3.804, 10.355, 7.904], [1.273, 9.977, 15.431], [2.442, 7.147, 5.567], [4.506, 8.368, 6.266], [0.769, 9.697, 7.902], [0.193, 8.203, 5.803], [9.366, 9.373, 11.051], [8.757, 10.108, 12.288], [7.91, 7.113, 7.966], [4.909, 0.551, 8.854], [2.711, 8.654, 12.029], [7.689, 4.542, 8.537], [4.395, 1.751, 9.851], [3.37, 6.848, 8.099], [3.87, 0.54, 12.167], [9.124, 5.845, 10.349], [10.929, 9.487, 16.714], [1.432, 6.859, 24.236], [1.424, 2.857, 22.667], [1.432, 5.382, 22.852], [4.93, 1.605, 24.248], [11.061, 2.197, 19.144], [2.346, 7.453, 18.249], [3.181, 5.708, 24.668], [5.057, 5.388, 20.021], [5.686, 5.071, 18.203], [6.153, 7.266, 15.916], [6.679, 4.268, 23.142], [6.682, 0.457, 24.674], [1.428, 1.602, 24.247], [8.428, 10.636, 22.853], [4.042, 8.864, 14.937], [3.372, 4.49, 20.958], [3.229, 9.402, 21.119], [5.74, 3.97, 13.088], [8.401, 3.544, 20.411], [4.968, 8.61, 20.392], [8.43, 6.858, 24.238], [4.926, 8.106, 22.66], [1.43, 10.637, 22.846], [4.523, 3.19, 16.85], [3.178, 2.899, 24.622], [8.425, 2.858, 22.662], [0.586, 10.506, 17.985], [5.096, 2.014, 20.543], [6.682, 8.148, 24.615], [8.429, 1.607, 24.246], [4.931, 10.633, 22.859], [3.18, 4.266, 23.146], [8.683, 3.184, 18.326], [5.305, 0.78, 14.218], [5.248, 2.171, 18.55], [5.779, 8.79, 18.457], [6.68, 9.52, 23.143], [10.179, 9.523, 23.132], [7.569, 4.726, 17.368], [4.824, 10.594, 17.964], [5.112, 10.658, 19.987], [4.93, 6.853, 24.243], [3.174, 8.151, 24.613], [10.172, 2.902, 24.624], [8.426, 8.108, 22.653], [1.331, 6.724, 20.963], [3.858, 1.252, 16.523], [10.181, 5.713, 24.666], [4.929, 5.382, 22.852], [10.221, 3.968, 21.01], [10.18, 8.153, 24.603], [1.993, 3.618, 19.678], [4.926, 2.854, 22.663], [3.178, 9.519, 23.138], [6.864, 9.27, 21.109], [8.594, 6.681, 17.206], [7.438, 1.672, 20.481], [10.206, 1.989, 16.285], [8.197, 7.125, 20.59], [10.181, 0.458, 24.664], [6.68, 5.707, 24.666], [10.168, 10.169, 20.994], [8.513, 8.523, 19.271], [8.344, 10.375, 20.319], [3.175, 0.456, 24.667], [6.358, 3.985, 20.953], [8.429, 5.385, 22.85], [1.432, 8.107, 22.649], [6.677, 2.899, 24.617], [10.178, 4.27, 23.147], [3.792, 6.997, 19.757], [9.997, 6.67, 21.231], [7.454, 9.162, 14.407], [4.534, 7.218, 15.302], [9.896, 6.245, 15.874], [1.305, 8.269, 19.772], [3.083, 3.808, 18.116], [6.412, 3.558, 16.316], [3.556, 6.699, 16.666], [0.763, 7.936, 17.072], [9.85, 1.665, 17.889], [8.536, 0.481, 18.337], [1.542, 5.691, 19.257], [7.621, 8.655, 17.282], [8.171, 1.309, 14.551], [9.999, 7.359, 14.488], [8.113, 5.373, 19.532], [3.097, 0.424, 14.668], [1.68, 10.441, 20.007], [9.872, 9.602, 13.996], [3.168, 9.406, 18.271], [4.339, 5.994, 13.953], [9.384, 9.505, 16.207], [3.823, 3.555, 14.896], [6.858, 0.254, 14.837], [8.813, 4.835, 15.61], [0.101, 8.475, 11.771], [3.046, 1.894, 20.282]]}, "notes_on_the_results": {"known_limit": "Where our DFT code holds a lanthanide's 4f shell in the core, it uses pslibrary's PAW files with an added f projector. That projector was set by agreement with VASP, so a repeat in VASP isn't wholly independent. "}, "run_times": ["melt and quench of 2 cells with the learned potential PET-MAD, 64 runs (170 atoms): 2,460 to 6,256 s each on 4 vCPUs (AMD EPYC, Intel Xeon).", "r²SCAN relaxation in our DFT code, 127 runs (170 atoms): 142 to 1,276 s each on 16 vCPUs (AMD EPYC, Intel Xeon).", "HSE06 single point in our DFT code, 4 runs (170 atoms): 620 to 1,234 s each on 16 vCPUs (AMD EPYC, Intel Xeon)."]}